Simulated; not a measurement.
{"layers_of": "SiH3", "formula": "SiH3", "series": "Only the coverage changes.", "face": "CoSi₂(110)", "about": "Part of a network of reactions for the thermal atomic layer deposition of CoSi2 on itself. The slab was cut from the crystal at rev-vdW-DF2's lattice (a = 5.349 Å), and is 7.6 Å thick, with its lowest 60% of atoms held and Co and Si outermost. In rev-vdW-DF2 its surface energy is 16% above that of the lowest face that was tried, (111), at chemical potentials midway between those of the film's equilibria with its two neighbouring solids. In rev-vdW-DF2's tests of this slab with Cl, CO and an adatom, a finer k-mesh than the energies' moved an energy of adsorption by up to 0.03 eV (1.8%), a wider cell (where the site was the same) by 0.02 eV (1.3%), and more held layers by 0.03 eV (1.8%), where the percentages are of those energies' mean size.", "method": "Plane-wave PAW DFT in our DFT code. rev-vdW-DF2 made the structures and vibrations, from starts that learned potentials proposed, and r²SCAN+rVV10, optB88-vdW and RPBE are single points on those structures. optB88-vdW is close kin to rev-vdW-DF2, so their agreement shows little. RPBE has no dispersion, so it binds large fragments too weakly, to the slab and to each other. A star marks what is adsorbed. Energies are electronic, with no zero-point energy unless they say so. PET-MAD ran with D3 dispersion. The slab is Co30Si60, with its lowest 54 atoms held, in a cell of 1.21 nm² by 25 Å, with a dipole correction. Its k-mesh is 2×2 shifted for structures and 3×3 shifted for energies, which are extrapolated from a Gaussian smearing of 0.2 eV. Each energy had a search for lower electronic states. rev-vdW-DF2's also tested for a magnet, and the other methods have spin only where it found one. Each layer is the lowest that was found with every copy whole and touching the slab, and with no atom of the slab over about 1.8 Å from its site. It has to repeat with the cell, so an order that doesn't fit is missed. Copies may not come within bonding distance, of about 1.25 single bonds, except by metal, Si or B atoms, or as bare P. Nothing here tests a layer against breaking up, or against a compound of the film.", "known_errors": ["Against 9 binding energies of H, O and small molecules on Ru, Rh and Ir, derived from measurements, the mean absolute error was 0.33 eV (29% of the mean size) in rev-vdW-DF2, 0.49 (43%) in r²SCAN+rVV10, 0.33 (29%) in optB88-vdW and 0.29 (25%) in RPBE. In rev-vdW-DF2, all of them were too strong. RPBE's error is mostly that of NH₃ and two alkanes, which it binds too weakly or not at all. In rev-vdW-DF2, 7 differences between them of over 0.2 eV (0.61 on average) were 25% off, and 100% had the right sign. So rev-vdW-DF2 missed our pass mark (0.2 eV and 25%, with differences under 50% off and 85% right in sign). Trends between faces are barely tested. No measured case had a halogen, a precursor or a large ligand, or was on Mo or a compound.", "Against the 7 densest layers seen in vacuum on Ru and Rh, the mean absolute error was 0.10 of a layer (17% of the mean size) in rev-vdW-DF2, 0.14 (23%) in r²SCAN+rVV10, 0.10 (17%) in optB88-vdW and 0.08 (14%) in RPBE. Ours end where one more molecule binds by under 30 kT, partly at assumed temperatures, and Cl's and Br's were 56% and 31% too dense in rev-vdW-DF2, though slow sticking may limit the measured ones. Against 2 measured falls of binding with coverage on Ru, the mean absolute error was 0.18 eV (41% of the mean size) in rev-vdW-DF2, 0.15 (34%) in r²SCAN+rVV10, 0.18 (40%) in optB88-vdW and 0.07 (16%) in RPBE. So rev-vdW-DF2 met our pass mark (20% in the layers, and 0.2 eV and 50% in the falls). No measured case was of a large ligand, or on Mo or a compound.", "For 42 random fragments and faces, a search twice as long from another seed differed by 0.010 eV a copy on average over 216 counts (4% of their mean change with coverage), and 0.24 at worst, where no atom of the slab had moved by over 0.8 Å. Where one had, it was 0.037 eV a copy on average over 69 counts (11% of their mean change with coverage), and 0.23 at worst.", "In 54 random cases with no spin in the narrower cells, VASP's r²SCAN+rVV10 gave the changes in a copy's mean energy with coverage within 0.011 eV of this program's on average (2.4% of their mean size), and 0.05 eV at worst."], "search": "At each count the learned potential PET-MAD began 64 to 112 relaxations, of ordered and random arrangements and of changes to the lowest. Another learned potential also ranked the lowest, with short anneals. DFT relaxed up to 4 of each count, and a lower one may exist.", "reaction": "SiH4(g) → SiH3* + 0.5 H2(g)", "how_to_read": "A further copy's energy is the mean for those added since the row before. Structures have z from the clean slab's highest atom, and leave out H. Distances between copies leave out H. Only the last listed copy vibrates, with everything else still, and it needn't be a typical one.", "clean_face_in_rev-vdW-DF2": {"sides_Å": [[11.35, 0.0], [-3.78, 10.7]], "repeats_of_its_smallest_cell": 6, "work_function_eV": 5.09, "highest_atoms_Å": "Co 0.63 6.24 -1.92; Co 5.67 8.02 -1.92; Co 1.89 2.67 -1.93; Co 6.94 4.46 -1.93; Co -0.63 9.81 -1.93; Co 8.20 0.89 -1.92; Si 1.27 8.47 -1.87; Si 6.31 10.26 -1.87; Si 2.53 4.91 -1.87; Si 7.57 6.69 -1.87; Si 3.79 1.34 -1.87; Si 8.84 3.12 -1.87; Si -1.27 7.58 -1.87; Si 3.77 9.36 -1.87; Si -0.01 4.01 -1.87; Si 5.03 5.79 -1.87; Si 1.25 0.44 -1.87; Si 6.29 2.23 -1.87; Co -2.52 7.13 0.00; Co 2.52 8.92 0.00; Co -1.26 3.57 0.00; Co 3.78 5.35 0.00; Co 0.00 0.00 0.00; Co 5.04 1.78 0.00; Si -0.63 5.80 -0.04; Si 4.41 7.58 -0.04; Si 0.64 2.23 -0.03; Si 5.68 4.01 -0.04; Si -1.88 9.37 -0.03; Si 6.94 0.45 -0.04; Si 1.89 6.68 -0.04; Si 6.93 8.47 -0.04; Si 3.15 3.12 -0.03; Si 8.19 4.90 -0.03; Si 0.62 10.25 -0.03; Si 9.45 1.33 -0.04"}, "layers": [{"copies": 1, "per_nm²": 0.8, "each_further_copy_eV": {"rev-vdW-DF2": -1.03, "r²SCAN+rVV10": -1.23, "optB88-vdW": -0.95, "RPBE": -0.58, "range": "0.65 eV, 69% of their mean size (0.28 eV without RPBE)", "signs": "agree"}, "in_rev-vdW-DF2": {"copies_by_their_bonds": {"H to 1 Co; Si to 1 Co and 1 Si": 1}, "bonds_to_the_slab_Å": {"H–Co": "1.61", "Si–Co": "2.35", "Si–Si": "2.34"}, "mean_bader_charge_e": 0.01, "work_function_eV": 4.92, "largest_move_of_a_slab_atom_Å": 0.19, "the_last_copy's_wavenumbers_cm-1": "99 179 308 414 475 592 642 904 1181 1529 2138 2159", "structure_Å": "Si 7.93 6.05 1.99"}}, {"copies": 3, "per_nm²": 2.5, "each_further_copy_eV": {"rev-vdW-DF2": -1.06, "r²SCAN+rVV10": -1.27, "optB88-vdW": -0.98, "RPBE": -0.6, "range": "0.67 eV, 69% of their mean size (0.29 eV without RPBE)", "signs": "agree"}, "mean_of_all_copies_eV": {"rev-vdW-DF2": -1.05, "r²SCAN+rVV10": -1.26, "optB88-vdW": -0.97, "RPBE": -0.59}, "in_rev-vdW-DF2": {"copies_by_their_bonds": {"H to 1 Co; Si to 1 Co and 1 Si": 3}, "bonds_to_the_slab_Å": {"H–Co": "1.61", "Si–Co": "2.33 to 2.34", "Si–Si": "2.34"}, "to_the_nearest_other_copy_Å": "5.29 to 5.40", "mean_bader_charge_e": 0.0, "work_function_eV": 4.67, "largest_move_of_a_slab_atom_Å": 0.2, "the_last_copy's_wavenumbers_cm-1": "101 180 309 417 475 591 638 904 1168 1536 2133 2154", "structure_Å": "Si 7.51 7.47 1.98; Si 9.27 2.47 1.99; Si 4.16 0.71 1.99"}}, {"copies": 4, "per_nm²": 3.3, "each_further_copy_eV": {"rev-vdW-DF2": -1.07, "r²SCAN+rVV10": -1.32, "optB88-vdW": -0.95, "RPBE": -0.5, "range": "0.82 eV, 85% of their mean size (0.37 eV without RPBE)", "signs": "agree"}, "mean_of_all_copies_eV": {"rev-vdW-DF2": -1.06, "r²SCAN+rVV10": -1.27, "optB88-vdW": -0.97, "RPBE": -0.57}, "in_rev-vdW-DF2": {"copies_by_their_bonds": {"H to 1 Co; Si to 1 Co and 1 Si": 4}, "bonds_to_the_slab_Å": {"H–Co": "1.60 to 1.61", "Si–Co": "2.32 to 2.34", "Si–Si": "2.33 to 2.35"}, "to_the_nearest_other_copy_Å": "3.93 to 5.27", "mean_bader_charge_e": 0.0, "work_function_eV": 4.58, "largest_move_of_a_slab_atom_Å": 0.2, "the_last_copy's_wavenumbers_cm-1": "97 184 316 446 485 596 644 903 1132 1558 2133 2149", "structure_Å": "Si 7.50 7.45 1.98; Si 2.82 4.33 1.97; Si 9.26 2.48 1.98; Si 4.22 0.66 1.97"}}, {"copies": 5, "per_nm²": 4.1, "each_further_copy_eV": {"rev-vdW-DF2": -1.07, "r²SCAN+rVV10": -1.38, "optB88-vdW": -0.91, "RPBE": -0.43, "range": "0.95 eV, 100% of their mean size (0.47 eV without RPBE)", "signs": "agree"}, "mean_of_all_copies_eV": {"rev-vdW-DF2": -1.06, "r²SCAN+rVV10": -1.29, "optB88-vdW": -0.96, "RPBE": -0.54}, "in_rev-vdW-DF2": {"copies_by_their_bonds": {"H to 1 Co; Si to 1 Co and 1 Si": 5}, "bonds_to_the_slab_Å": {"H–Co": "1.59 to 1.60", "Si–Co": "2.31 to 2.33", "Si–Si": "2.33 to 2.34"}, "to_the_nearest_other_copy_Å": "3.78 to 5.29", "mean_bader_charge_e": -0.01, "work_function_eV": 4.49, "largest_move_of_a_slab_atom_Å": 0.17, "the_last_copy's_wavenumbers_cm-1": "120 197 319 463 495 612 629 908 1060 1584 2109 2148", "structure_Å": "Si 7.47 7.46 1.98; Si 2.87 4.31 1.93; Si 9.24 2.47 1.98; Si 4.13 0.75 1.93; Si 1.61 7.88 1.93"}}, {"copies": 6, "per_nm²": 4.9, "each_further_copy_eV": {"rev-vdW-DF2": -1.11, "r²SCAN+rVV10": -1.4, "optB88-vdW": -0.96, "RPBE": -0.41, "range": "0.99 eV, 102% of their mean size (0.44 eV without RPBE)", "signs": "agree"}, "mean_of_all_copies_eV": {"rev-vdW-DF2": -1.07, "r²SCAN+rVV10": -1.31, "optB88-vdW": -0.96, "RPBE": -0.52}, "in_rev-vdW-DF2": {"copies_by_their_bonds": {"H to 1 Co; Si to 1 Co and 1 Si": 6}, "bonds_to_the_slab_Å": {"H–Co": "1.59", "Si–Co": "2.31", "Si–Si": "2.33"}, "to_the_nearest_other_copy_Å": "3.78", "mean_bader_charge_e": -0.02, "work_function_eV": 4.45, "largest_move_of_a_slab_atom_Å": 0.13, "the_last_copy's_wavenumbers_cm-1": "121 198 321 467 498 611 629 907 1043 1593 2105 2147", "structure_Å": "Si 7.91 6.10 1.93; Si 2.87 4.32 1.93; Si 4.13 0.75 1.93; Si 9.17 2.54 1.93; Si 1.61 7.89 1.93; Si 6.65 9.67 1.93"}}, {"copies": 7, "per_nm²": 5.8, "each_further_copy_eV": {"rev-vdW-DF2": 0.07, "r²SCAN+rVV10": 0.2, "optB88-vdW": 0.02, "RPBE": 0.78, "range": "0.76 eV, 284% of their mean size (0.18 eV without RPBE)", "signs": "too near zero to tell"}, "mean_of_all_copies_eV": {"rev-vdW-DF2": -0.9, "r²SCAN+rVV10": -1.1, "optB88-vdW": -0.82, "RPBE": -0.33}, "in_rev-vdW-DF2": {"copies_by_their_bonds": {"H to 1 Co; Si to 1 Co and 1 Si": 5, "Si to 2 Si": 1, "Si to 1 Co": 1}, "bonds_to_the_slab_Å": {"H–Co": "1.59 to 1.60", "Si–Co": "2.31 to 2.32", "Si–Si": "2.31 to 2.92"}, "to_the_nearest_other_copy_Å": "3.56 to 3.92", "mean_bader_charge_e": 0.0, "work_function_eV": 4.73, "largest_move_of_a_slab_atom_Å": 0.15, "the_last_copy_is_bonded": "Si to 1 Co", "the_last_copy's_wavenumbers_cm-1": "101 128 258 271 513 527 873 916 921 2039 2078 2086", "structure_Å": "Si 4.04 0.76 1.91; Si 6.79 9.66 1.96; Si 9.24 2.47 1.94; Si 2.77 4.37 1.92; Si -0.97 7.07 1.88; Si 6.95 5.18 2.22; Si 2.96 8.84 2.30"}}, {"copies": 8, "per_nm²": 6.6, "each_further_copy_eV": {"rev-vdW-DF2": 0.36, "r²SCAN+rVV10": 0.33, "optB88-vdW": 0.43, "RPBE": 1.17, "range": "0.84 eV, 147% of their mean size (0.10 eV without RPBE)", "signs": "agree"}, "mean_of_all_copies_eV": {"rev-vdW-DF2": -0.75, "r²SCAN+rVV10": -0.92, "optB88-vdW": -0.66, "RPBE": -0.15}, "in_rev-vdW-DF2": {"copies_by_their_bonds": {"H to 1 Co; Si to 1 Co and 1 Si": 5, "Si to 2 Si": 1, "Si to 1 Si": 1, "Si to 1 Co": 1}, "bonds_to_the_slab_Å": {"H–Co": "1.58 to 1.60", "Si–Co": "2.28 to 2.34", "Si–Si": "2.31 to 2.82"}, "to_the_nearest_other_copy_Å": "3.46 to 3.94", "mean_bader_charge_e": -0.01, "work_function_eV": 4.75, "largest_move_of_a_slab_atom_Å": 0.14, "the_last_copy_is_bonded": "H to 1 Co; Si to 1 Co and 1 Si", "the_last_copy's_wavenumbers_cm-1": "160 188 301 431 563 597 625 951 1041 1647 2120 2163", "structure_Å": "Si -1.34 8.19 1.87; Si 6.08 2.68 1.88; Si 2.29 5.51 1.87; Si 6.18 10.93 1.91; Si 2.29 2.06 2.18; Si 6.20 7.43 2.21; Si 2.38 9.45 2.30; Si 9.28 4.17 2.06"}}, {"copies": 9, "per_nm²": 7.4, "each_further_copy_eV": {"rev-vdW-DF2": 0.84, "r²SCAN+rVV10": 0.8, "optB88-vdW": 0.88, "RPBE": 1.7, "range": "0.90 eV, 85% of their mean size (0.08 eV without RPBE)", "signs": "agree"}, "mean_of_all_copies_eV": {"rev-vdW-DF2": -0.57, "r²SCAN+rVV10": -0.73, "optB88-vdW": -0.49, "RPBE": 0.06}, "in_rev-vdW-DF2": {"copies_by_their_bonds": {"Si to 1 Co": 3, "H to 1 Co; Si to 1 Co and 1 Si": 3, "H to 1 Si; Si to 1 Si": 2, "Si to 2 Si": 1}, "bonds_to_the_slab_Å": {"H–Co": "1.59 to 1.61", "H–Si": "1.56 to 1.58", "Si–Co": "2.22 to 2.30", "Si–Si": "2.33 to 2.86"}, "to_the_nearest_other_copy_Å": "2.82 to 3.78", "contacts_of_bonding_length_between_copies": {"Si–Si": 2, "H–Si": 2}, "mean_bader_charge_e": -0.07, "work_function_eV": 4.73, "largest_move_of_a_slab_atom_Å": 0.2, "the_last_copy_is_bonded": "Si to 1 Co", "the_last_copy's_wavenumbers_cm-1": "146 166 258 376 483 497 864 913 943 2057 2076 2113", "structure_Å": "Si 3.62 5.20 2.26; Si -1.76 8.11 1.94; Si 4.65 1.72 2.22; Si 8.60 0.58 2.16; Si 5.37 7.41 2.11; Si -0.47 4.55 1.93; Si 1.10 1.02 1.89; Si 6.74 3.71 2.07; Si 1.97 8.59 2.25"}}, {"copies": 10, "per_nm²": 8.2, "each_further_copy_eV": {"rev-vdW-DF2": 0.91, "r²SCAN+rVV10": 0.56, "optB88-vdW": 1.34, "RPBE": 1.52, "range": "0.96 eV, 89% of their mean size (0.78 eV without RPBE)", "signs": "agree"}, "mean_of_all_copies_eV": {"rev-vdW-DF2": -0.42, "r²SCAN+rVV10": -0.6, "optB88-vdW": -0.31, "RPBE": 0.21}, "in_rev-vdW-DF2": {"copies_by_their_bonds": {"Si to 1 Co and 1 Si": 4, "H to 1 Si; Si to 1 Co and 2 Si": 3, "H to 1 Si; Si to 1 Co and 1 Si": 2, "Si to 1 Co": 1}, "bonds_to_the_slab_Å": {"H–Si": "1.55 to 1.76", "Si–Co": "2.18 to 2.35", "Si–Si": "2.47 to 2.92"}, "to_the_nearest_other_copy_Å": "2.40 to 3.58", "contacts_of_bonding_length_between_copies": {"Si–Si": 4, "H–Si": 3}, "mean_bader_charge_e": -0.08, "work_function_eV": 4.75, "largest_move_of_a_slab_atom_Å": 0.29, "the_last_copy_is_bonded": "H to 1 Si; Si to 1 Co and 2 Si", "the_last_copy's_wavenumbers_cm-1": "196 236 334 412 536 650 769 943 1072 1270 2138 2160", "structure_Å": "Si -0.21 -0.17 2.31; Si 3.88 0.63 1.98; Si 0.05 3.88 2.12; Si 3.75 9.50 1.77; Si 3.86 5.89 2.23; Si 8.79 2.91 1.58; Si 5.20 2.65 2.21; Si -1.61 7.86 2.32; Si 7.83 6.43 2.07; Si 1.36 8.16 1.81"}}, {"copies": 12, "per_nm²": 9.9, "each_further_copy_eV": {"rev-vdW-DF2": 1.58, "r²SCAN+rVV10": 1.42, "optB88-vdW": 1.85, "RPBE": 2.43, "range": "1.01 eV, 55% of their mean size (0.43 eV without RPBE)", "signs": "agree"}, "mean_of_all_copies_eV": {"rev-vdW-DF2": -0.09, "r²SCAN+rVV10": -0.26, "optB88-vdW": 0.05, "RPBE": 0.58}, "in_rev-vdW-DF2": {"copies_by_their_bonds": {"H to 1 Si; Si to 1 Co and 2 Si": 6, "Si to 1 Co and 1 Si": 6}, "bonds_to_the_slab_Å": {"H–Si": "1.67", "Si–Co": "2.21 to 2.38", "Si–Si": "2.48 to 2.89"}, "to_the_nearest_other_copy_Å": "2.61", "contacts_of_bonding_length_between_copies": {"Si–Si": 6}, "mean_bader_charge_e": -0.08, "work_function_eV": 4.5, "largest_move_of_a_slab_atom_Å": 0.2, "the_last_copy_is_bonded": "H to 1 Si; Si to 1 Co and 2 Si", "the_last_copy's_wavenumbers_cm-1": "179 274 341 469 614 695 837 916 1295 1498 2066 2143", "structure_Å": "Si -1.05 7.38 1.73; Si 0.21 3.82 1.73; Si 1.47 0.25 1.73; Si 4.54 0.70 2.29; Si 2.02 7.83 2.29; Si 3.28 4.27 2.29; Si 10.28 0.53 2.29; Si 7.76 7.66 2.29; Si 9.02 4.09 2.29; Si 3.82 9.64 1.73; Si 5.08 6.08 1.73; Si 6.34 2.51 1.73"}}], "denser_layers": "With 13 copies PET-MAD's relaxations left no such layer: a copy broke up (31 starts); two copies came within bonding distance (1 start). DFT didn't try that count. So the last row is where the search ended, and a real layer may saturate before or after it.", "whether_the_methods_agree_on_further_copies": {"margin_eV": 0.05, "on_each_member's_sign": {"agree": 9, "disagree": 0, "too_close_to_tell": 1}, "on_each_pair's_order": {"agree": 34, "disagree": 9, "too_close_to_tell": 2}}, "run_times": ["a search for a fragment's layers with the learned potential PET-MAD (162 atoms): 7,996 s on 16 vCPUs (Intel Xeon).", "anneals by molecular dynamics, and relaxations with a learned potential, and not DFT, 10 runs (94 to 138 atoms): 90 to 146 s each on one shared H100.", "relaxations with a learned potential, and not DFT, 10 runs (94 to 138 atoms): 1 to 3 s each on one shared H100.", "rev-vdW-DF2 relaxation of a slab in our DFT code, 39 runs (90 to 138 atoms): 25 to 538 s each on 16 vCPUs (AMD EPYC, Intel Xeon).", "rev-vdW-DF2 single point on a slab in our DFT code, with a search for lower electronic states, 12 runs (90 to 138 atoms): 59 to 847 s each on 16 vCPUs (AMD EPYC, Intel Xeon).", "r²SCAN+rVV10 single point on a slab in our DFT code, with a search for lower electronic states, 11 runs (90 to 138 atoms): 127 to 615 s each on 16 vCPUs (AMD EPYC, Intel Xeon).", "optB88-vdW single point on a slab in our DFT code, with a search for lower electronic states, 11 runs (90 to 138 atoms): 40 to 168 s each on 16 vCPUs (AMD EPYC, Intel Xeon).", "RPBE single point on a slab in our DFT code, with a search for lower electronic states, 11 runs (90 to 138 atoms): 38 to 263 s each on 16 vCPUs (AMD EPYC, Intel Xeon).", "rev-vdW-DF2 force constants of an adsorbate by finite differences in our DFT code, 10 runs (94 to 138 atoms): 247 to 1,789 s each on 16 vCPUs (AMD EPYC, Intel Xeon)."]}